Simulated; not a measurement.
{"property": "core-level binding energies and their shifts (XPS)", "surface": "bare α-Al₂O₃(0001)", "species": "CH2F2 (difluoromethane), adsorbed whole. 1 of its F is bonded to 1 Al of the surface.", "structure_from": "r²SCAN+rVV10 in our DFT code relaxed it, after a search with a learned potential. It's the lowest structure found in which the adsorbate stays whole, and its reactions, which may lead lower, weren't searched for. In that functional it lies at -0.95 eV from the clean slab and the free adsorbate.", "series": ["Core levels after adsorption of the fluoromethanes on bare α-Al₂O₃(0001), changing the number of F", "Core levels after adsorption of compounds of C on bare α-Al₂O₃(0001), changing the ligands", "Core levels after adsorption of CH2F2 on bare oxides, changing the oxide", "Core levels after adsorption of CH2F2 on α-Al₂O₃(0001), changing how the surface is ended"], "slab": "The slab was cut from the bulk crystal, with 4 Al–O₃–Al layers, of which the lowest is held. Its back is bare and relaxed. Here its cell has 56 Al, 84 O, C, 2 H and 2 F in all, on 1.37 nm², which makes 0.73 of the added species per nm².", "definition": "A binding energy is the energy that takes one electron out of that atom's core shell, with the other electrons relaxed and the nuclei held, as in the main line of an X-ray photoelectron spectrum (XPS). It counts from the clean face's vacuum level, with the substrate's own lines held where they are on the clean face, as spectra are aligned in practice. A measured spectrum counts from the sample's Fermi level, and so lies several eV lower, so it's the distances between the lines here, the substrate's included, that compare with one. A shift is this line less the other, so that a positive one is a higher binding energy. Its initial-state part is the change in the depth of the shell's Kohn–Sham level without a hole, and its final-state part is the rest, which is negative where the hole is better screened. Satellites, multiplets and vibrations are left out.", "method": "Plane-wave PAW DFT in VASP 6.6.1, in r²SCAN, HSE06 and PBEsol, all on that one structure, with a cutoff of 450 eV, real-space projectors, Gaussian smearing of 0.05 eV, the Γ point, and the Coulomb kernel cut off across the vacuum. The PAW files are Al_GW, O, C, H and F. Each energy is the difference of two self-consistent total energies, with and without the hole (ΔSCF). The hole is spherical and has no spin, and the rest of the core is frozen. The runs have no spin. The electron leaves the slab. Our own classical correction turns the thin slab, with a hole in every cell, into a thick solid with one hole. It treats the hole as a charge in a layered dielectric (after Komsa and Pasquarello, Phys. Rev. Lett. 110, 095505, 2013), whose permittivity is the slab's own answer to a field in r²SCAN. With a hole the bands' fillings are held, with few or no empty bands, so VASP's warnings of too few bands and of their order are expected. The energy is minimised until a step gains under 3 meV, or for at most 16 steps (twice, if those still gain over 30), in PBEsol from the ground state's orbitals, and then in each other functional from the last one's. That aims at the state which grows out of the ground state, though where the hole pulls an empty level down, electrons can drift into it. Charges are Bader's, from critic2, and count the hole's own. They're only a rough guide to a shift, since a hole makes its atom's basin swell, and the border between two atoms of one element moves easily. So a species' gain of Bader electrons overstates what the hole draws from the slab, most of all where its atom is bonded to the surface. A bond here is a distance within about 0.4 Å of the sum of two covalent radii.", "scale": "The calculation gives only differences, so each functional is made to match one measured line of each element, which no shift depends on: F 1s at 694.31 eV in HF gas (as given by Beach, 1985); C 1s at 290.84 eV in CH4 gas (as given by Wang and Chong, 2025); Al 2p3/2 at 72.7 eV from the Fermi level in aluminium (as given by Preobrajenski et al., 2021), with HSE06 made to match r²SCAN on AlCl3 gas instead; O 1s at 539.9 eV in H2O gas (as given by Ozaki et al., 2016). ", "known_errors": "Our lab check was on OH, water and small molecules on oxides, half of them on TiO₂. r²SCAN missed 14 measured shifts between two lines of one element in one sample by 0.30 eV on average, or 11% of their mean size (HSE06 by 0.31 eV and PBEsol by 0.29 eV), and by 1.1 at most, and had the right sign in 14 of the 14 of 0.2 eV or more. It missed 4 distances between lines of unlike elements by 0.34 eV on average, or 0.16% (HSE06 by 0.26 eV and PBEsol by 0.53 eV), and by 0.5 at most. That met our own marks. It had no case like this one, with such a species on this sort of substrate, so these values' errors may be larger. The scale of Al is set in a metallic crystal, and carries over to other materials less well. On such scales r²SCAN's binding energies of gases were off from measurements by -0.1 to +0.1 eV for Sn, -1.2 to -0.3 eV for Ti, -1.1 to -0.3 eV for Cr, +0.3 to +0.4 eV for Fe and +0.2 to +0.9 eV for Co (at most 0.3%), and no other element was tested. A distance between such a line and another element's has that error too, and shifts between like compounds should be surer. On the molecules by which we chose the PAW files, r²SCAN's shifts differed on average from those of all-electron PySCF, whose whole core relaxes, by 0.03 eV for F (3%; 8 molecules; 0.01 eV in the final-state part alone), 0.05 eV for C (1%; 10 molecules; 0.03 eV in the final-state part alone), 0.15 eV for Al (6%; 6 molecules; 0.09 eV in the final-state part alone) and 0.03 eV for O (2%; 8 molecules; 0.05 eV in the final-state part alone). In tests on a few insulators and semiconductors, a line moved by 0.03 eV on average and 0.16 at most with the holes twice as far apart, at the same coverage (21 holes, in PBEsol); by 0.03 eV on average and 0.10 at most with a thicker slab (9 holes, in PBEsol); by 0.01 eV on average and 0.08 at most with a finer k-mesh (15 holes, in PBEsol); by 0.03 eV on average and 0.13 at most with a cutoff of 600 eV and exact projectors (9 holes, in r²SCAN). Between our thin slabs of one compound, the distance of the substrate's own lines from each other varies by up to about 0.4 eV (0.7 in SrTiO₃). No shift of a surface species from a free molecule was checked against measurements, and such a one also has the error of the face's vacuum level. The lines are for this coverage, and include the field of the species in the other cells. In three PBEsol tests outside metals, a quarter of the coverage moved a line by 0.14 to 0.37 eV, or 14 to 27% of the species' change to the vacuum level. A line also depends on its structure: bonds 0.02 Å shorter moved one molecule's Hf 4f by 0.22 eV.", "substrate": {"about": "Its own lines are of a hole on one atom near the clean slab's middle, which is only 3 Å under its outermost atoms, moved by their initial-state shifts to the mean of that element's atoms there.", "binding_energy_eV": {"Al 2p3/2": {"r²SCAN": 78.69, "HSE06": 78.57, "PBEsol": 78.47}, "O 1s": {"r²SCAN": 535.34, "HSE06": 535.24, "PBEsol": 535.46}}, "electronic_permittivity_in_the_slab's_middle_in_r²SCAN": 3.2, "change_of_the_vacuum_level_from_the_clean_face's_in_r²SCAN_eV": -0.09}, "lines": [{"line": "F 1s", "atom": "F1", "which_is": "F in CH2F2, bonded to C, and to Al of the surface", "atoms_like_it_with_itself": 1, "bond_lengths_ang": {"C": [1.47], "surface Al": [1.91]}, "height_over_the_clean_face's_outermost_heavy_atom_ang": 2.1, "binding_energy_eV": {"r²SCAN": 693.91, "HSE06": 693.88, "PBEsol": 693.86}, "shifts": [{"from": "free CH2F2's F bonded to C", "eV": {"r²SCAN": 0.2, "HSE06": 0.17, "PBEsol": 0.09}, "initial-state_part_in_r²SCAN_eV": 1.84, "final-state_part_in_r²SCAN_eV": -1.64}], "in_r²SCAN": {"bader_charge_without_and_with_the_hole_e": [-0.7, 0.02], "species'_gain_of_bader_electrons_with_the_hole": 0.13, "correction_for_the_hole's_images_already_included_eV": 2.48}}, {"line": "C 1s", "atom": "C2", "which_is": "C in CH2F2, bonded to 2 H and 2 F", "atoms_like_it_with_itself": 1, "bond_lengths_ang": {"H": [1.09, 1.09], "F": [1.33, 1.47]}, "height_over_the_clean_face's_outermost_heavy_atom_ang": 2.5, "doubt": "Its energy was slow to settle, probably as electrons drifted into a level that the hole pulls down. So every functional's value may include some or all of that transfer, and a measured line may be split, or lie higher. ", "binding_energy_eV": {"r²SCAN": 295.59, "HSE06": 295.91, "PBEsol": 295.39}, "shifts": [{"from": "free CH2F2's C bonded to 2 H and 2 F", "eV": {"r²SCAN": -0.76, "HSE06": -0.53, "PBEsol": -0.82}, "initial-state_part_in_r²SCAN_eV": 0.83, "final-state_part_in_r²SCAN_eV": -1.59}], "in_r²SCAN": {"bader_charge_without_and_with_the_hole_e": [1.04, 0.13], "species'_gain_of_bader_electrons_with_the_hole": 0.31, "correction_for_the_hole's_images_already_included_eV": 2.41}}, {"line": "F 1s", "atom": "F3", "which_is": "F in CH2F2, bonded to C", "atoms_like_it_with_itself": 1, "bond_lengths_ang": {"C": [1.33]}, "height_over_the_clean_face's_outermost_heavy_atom_ang": 3.8, "binding_energy_eV": {"r²SCAN": 693.93, "HSE06": 693.94, "PBEsol": 693.89}, "shifts": [{"from": "free CH2F2's F bonded to C", "eV": {"r²SCAN": 0.21, "HSE06": 0.23, "PBEsol": 0.12}, "initial-state_part_in_r²SCAN_eV": 1.18, "final-state_part_in_r²SCAN_eV": -0.97}], "in_r²SCAN": {"bader_charge_without_and_with_the_hole_e": [-0.66, 0.09], "species'_gain_of_bader_electrons_with_the_hole": 0.13, "correction_for_the_hole's_images_already_included_eV": 2.67}}, {"line": "Al 2p3/2", "atom": "Al4", "which_is": "surface Al bonded to 3 O, and to F of the species", "atoms_like_it_with_itself": 1, "bond_lengths_ang": {"O": [1.7, 1.7, 1.71], "species F": [1.91]}, "height_over_the_clean_face's_outermost_heavy_atom_ang": 0.2, "binding_energy_eV": {"r²SCAN": 78.96, "HSE06": 78.91, "PBEsol": 78.84}, "shifts": [{"from": "the substrate's own line", "eV": {"r²SCAN": 0.27, "HSE06": 0.34, "PBEsol": 0.37}, "initial-state_part_in_r²SCAN_eV": -0.24, "final-state_part_in_r²SCAN_eV": 0.51}], "in_r²SCAN": {"bader_charge_without_and_with_the_hole_e": [2.48, 2.98], "correction_for_the_hole's_images_already_included_eV": 2.2}}], "agreement_of_the_functionals": {"shifts_whose_sign_they_agree_on": 3, "shifts_whose_sign_they_disagree_on": 0, "other_shifts_within_0.1_eV_of_zero_in_one_or_more": 1, "their_mean_span": "0.15 eV, or 42% of the shifts' mean size"}, "clean_face's_top_atoms'_binding_energies_in_r²SCAN_eV": ["Al bonded to 3 O, 0.0 Å deep: 79.04", "Al bonded to 6 O, 1.0 Å deep: 78.19", "Al bonded to 6 O, 1.3 Å deep: 78.65"], "structure": {"about": "In Å, with z along the outward normal. The atoms with lines are numbered, and the rest of the species and the slab's nearest atoms follow.", "cell_ang": [[12.576, 0.0, 0.0], [-6.288, 10.891, 0.0], [0.0, 0.0, 21.0]], "atoms": ["F1 0.00 0.00 0.00", "C2 -1.31 -0.51 0.41", "F3 -1.43 -0.14 1.68", "Al4 0.30 0.10 -1.88", "H -2.03 -0.01 -0.25", "H -1.24 -1.59 0.30", "O 1.85 -0.48 -2.27", "O 0.02 1.73 -2.28", "O -0.99 -0.95 -2.30", "O -2.62 1.06 -2.24", "O -3.57 -1.35 -2.26", "Al 2.97 0.62 -3.13", "Al -1.49 2.16 -3.13", "Al -0.60 -2.48 -3.14", "O 1.60 1.10 -4.43", "O -1.23 0.73 -4.43", "O 0.51 -1.54 -4.43", "O 2.58 2.14 -2.26", "O 0.91 -2.90 -2.26", "Al 2.08 -1.96 -3.41", "Al 1.18 2.67 -3.41", "Al -2.39 -0.41 -3.43", "O -1.72 -3.59 -2.27", "Al -4.20 1.66 -2.21", "Al 0.29 0.10 -5.29", "Al -3.31 -3.02 -2.24"]}, "run_times": ["the ground state of a slab in VASP, in PBEsol and then r²SCAN and then HSE06, with its answer to a field (145 atoms): 1,508 s on 16 vCPUs (AMD EPYC).", "a core hole of a slab in VASP, in PBEsol and then r²SCAN and then HSE06, 4 runs (145 atoms): 1,006 to 1,814 s each on 16 vCPUs (AMD EPYC)."]}